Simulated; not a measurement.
{"formula": "Ca2NiRh4Sb3", "space_group": "P-4m2", "property": "relaxed structure and formation energy", "method": {"name": "r²SCAN", "program": "dft", "known_error": "On magnetic metals in our tests, it missed measured formation enthalpies by 0.08 eV per atom and volumes by 2% on average. Its competing phases and elements may have used any of our builds. Put on one zero, their energies agreed within 0.13 meV per atom in nine of ten, but about one magnetic run in fifty ended in another state."}, "notes": ["A learned potential took the relaxation's first steps, and DFT finished it. No distortion of lower symmetry was looked for, except any that an order of spins or orbitals brings, so the crystal may be unstable against one.", "The values with spin–orbit coupling rest on a further run, with no atom moved and the spins started along c. All the others leave it out.", "The hull is built from a list of measured and predicted phases of these elements, in the same method. Most of those were relaxed by a learned potential and then loosely by DFT, which in a few left the potential's cell as it was.", "In our tests the cohesive energies of 22 transition metals missed by 0.4 eV per atom on average, and a compound carries its elements' errors in proportion.", "The states at the Fermi level are averaged over about 0.1 eV.", "A label such as Rh1 counts that element's sites, in the structure's order.", "Our list of phases has no other structure of this formula, so none was compared.", "r²SCAN can give a metal moments that are too large, or that the real one lacks, and can choose the wrong order."], "structure": {"cell": {"a": 4.285, "c": 10.811}, "sites": [["Ca", "2g", 0, 0.5, 0.2378], ["Ni", "1a", 0, 0, 0], ["Rh", "1c", 0.5, 0.5, 0.5], ["Rh", "1d", 0, 0, 0.5], ["Rh", "2g", 0, 0.5, 0.8733], ["Sb", "1b", 0.5, 0.5, 0], ["Sb", "2g", 0, 0.5, 0.6376]], "relaxed_in": "r²SCAN", "before_relaxation": {"source": "a calculated one from the Alexandria database", "space_group": "P-4m2", "cell": {"a": 4.294, "c": 10.996}, "sites": [["Ca", "2g", 0, 0.5, 0.2365], ["Ni", "1a", 0, 0, 0], ["Rh", "1c", 0.5, 0.5, 0.5], ["Rh", "1d", 0, 0, 0.5], ["Rh", "2g", 0, 0.5, 0.8707], ["Sb", "1b", 0.5, 0.5, 0], ["Sb", "2g", 0, 0.5, 0.6375]]}}, "values": {"formation_energy_eV_per_atom": -0.643, "energy_above_hull_meV_per_atom": 62, "cohesive_energy_eV_per_atom": 4.47, "band_gap_eV": 0.0, "states_at_fermi_level_per_eV_per_atom": 0.6, "unenhanced_sommerfeld_coefficient_mJ_per_K2_per_mol_of_atoms": 1.42, "density_g_per_cm3": 7.66, "volume_Å3_per_atom": 19.85, "magnetic_order": "ferromagnetic", "kind_of_order_is_decided_in_this_method": true, "net_moment_μB_per_formula_unit": 1.13, "formation_energy_with_spin_orbit_eV_per_atom": -0.639, "band_gap_with_spin_orbit_eV": 0.0, "states_at_fermi_level_with_spin_orbit_per_eV_per_atom": 0.61, "dimensions_of_bonding": 3, "is_polar": false, "nearest_neighbours_Å": {"Ni–Rh": 2.54, "Rh–Sb": 2.54, "Ca–Rh": 3.26}, "neighbours": {"Ca": "8 Rh (4 at 3.26 and 4 at 3.55 Å), 6 Sb (4 at 3.32 and 2 at 3.35 Å) and 2 Ni at 3.35 Å", "Ni": "4 Rh at 2.54 Å, 4 Sb at 3.03 Å and 4 Ca at 3.35 Å [distorted cuboctahedron]", "Rh1 and Rh2": "4 Sb at 2.61 Å, 4 Rh at 3.03 Å and 4 Ca at 3.55 Å", "Rh3": "2 Ni at 2.54 Å, 3 Sb (2 at 2.54 and 1 at 2.55 Å) and 4 Ca at 3.26 Å", "Sb1": "4 Rh at 2.54 Å, 4 Ni at 3.03 Å and 4 Ca at 3.35 Å [distorted cuboctahedron]", "Sb2": "5 Rh (1 at 2.55 and 4 at 2.61 Å) and 4 Ca at 3.32 Å"}, "lowest_mixture_of_other_formulas": [{"formula": "Ca4Rh7Sb6", "space_group": "Im-3m", "share_of_atoms": 0.85, "formation_energy_eV_per_atom": -0.829, "structure_is_from": "Alexandria"}, {"formula": "Ni4Rh", "space_group": "I4/m", "share_of_atoms": 0.125, "formation_energy_eV_per_atom": -0.002, "structure_is_from": "Alexandria"}, {"formula": "Rh", "share_of_atoms": 0.025}], "energy_above_that_mixture_meV_per_atom": 62}, "notes_on_the_results": {"notes": ["The formation energy is relative to fcc Ca, ferromagnetic fcc Ni, fcc Rh and rhombohedral Sb."]}, "run_times": {"relaxation_and_ground_state": ["The learned potential PET-OMat, first guess at the structure, which DFT may not use (10 atoms): 7 s on 4 vCPUs (AMD EPYC).", "r²SCAN single point, 7 runs (10 atoms): from 14 s (192 k-points, light settings) to 58 s (432 k-points, spin-polarised) on 4 vCPUs (AMD EPYC), summing to 3.2 min.", "r²SCAN single point, 7 runs (spin-polarised): from 14 s (10 atoms, 512 k-points) to 2.1 min (40 atoms, 128 k-points) on 16 vCPUs (AMD EPYC), summing to 5.9 min.", "r²SCAN relaxation (10 atoms, 196 k-points, spin-polarised, 5 steps): 19 s on 16 vCPUs (AMD EPYC).", "r²SCAN single point, 2 runs (20 atoms, spin-polarised, light settings): 2.0 min (100 k-points) and 4.3 min (96 k-points) on 16 vCPUs (AMD EPYC).", "r²SCAN single point with band energies (10 atoms, 512 k-points, bands at 130 k-points, spin-polarised): 45 s on 16 vCPUs (AMD EPYC).", "r²SCAN single point with density of states (10 atoms, 147 k-points, 1,176-point k-mesh for the density of states, spin-polarised): 29 s on 16 vCPUs (AMD EPYC).", "r²SCAN+SOC single point with density of states (10 atoms, 147 k-points, 1,176-point k-mesh for the density of states): 71 s on 16 vCPUs (AMD EPYC).", "Together these used 4.2 vCPU-hours."]}}